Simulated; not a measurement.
{"title": "C₂H₄(g) → C₂H₄*, at neighbouring atoms of two dimers in one row (bare Si and bare Si) on Si(001)-2×1", "sort": "addition to dangling bonds", "process": "epitaxy on Si from the vapour, or its doping, pretreatment or contamination", "equation": "C₂H₄(g) → C₂H₄*", "surface": "Si(001)-2×1: rows of dimers, eight to a cell. It is clean. The site is neighbouring atoms of two dimers in one row (Si and Si), which are bare. In the equation, * marks a group on the surface.", "molecules": ["ethylene"], "series": [{"series": "addition to dangling bonds, as the reaction changes (crystal: Si; face: (001)-2×1; cover of the other sites: none; at neighbouring atoms of two dimers in one row (bare Si and bare Si))", "what_changes": "the reaction", "here": "C₂H₄(g) → C₂H₄*"}, {"series": "addition to dangling bonds, as the site changes (reaction: C₂H₄(g) → C₂H₄*; crystal: Si; face: (001)-2×1; cover of the other sites: none)", "what_changes": "the site", "here": "at neighbouring atoms of two dimers in one row (bare Si and bare Si)"}, {"series": "addition to dangling bonds, as the crystal changes (reaction: C₂H₄(g) → C₂H₄*; face: (001)-2×1; cover of the other sites: none; site: neighbouring atoms of two dimers in one row)", "what_changes": "the crystal", "here": "Si, at neighbouring atoms of two dimers in one row (bare Si and bare Si)"}, {"series": "addition to dangling bonds, as the site's atoms change (reaction: C₂H₄(g) → C₂H₄*; crystal: Si; face: (001)-2×1; cover of the other sites: none; site: neighbouring atoms of two dimers in one row)", "what_changes": "the site's atoms", "here": "at neighbouring atoms of two dimers in one row (bare Si and bare Si)"}], "method": {"slab": "The slab has 7 atomic layers, and was built at the bulk's r²SCAN+rVV10 lattice constants. Its lowest two layers are held, as is the underside's ending of H. The top's reconstruction and cover were chosen, and weren't tested against others. For this record DFT relaxed all but the 64 held atoms of the slab's 144 (Si₁₁₂H₃₂), in a periodic cell of 15.37 by 15.37 Å at 90° (2.36 nm²) that is 25 Å high.", "dft": "Plane-wave PAW DFT in our DFT code, with a cutoff of 510 eV (around which the plane waves fade out), the single k-point (0.25, 0.25), Gaussian smearing of 0.02 eV and a dipole correction. Each gas is one molecule in a box, at the same cutoff. Structures were converged on r²SCAN+rVV10's own forces, to 0.03 eV/Å unless a doubt says otherwise, by our optimiser, in which a learned potential only chooses the next point. Each energy is then a single point with a search for lower electronic states, magnetic ones included. The values in HSE06-D3(BJ), rev-vdW-DF2 and RPBE are such single points on r²SCAN+rVV10's structures, and not those methods' own minima or saddles. RPBE has no dispersion term, so can put a state that dispersion binds, as it does a large adsorbed molecule, far too high.", "search": "Paths were searched with the potential PET-MAD (PET-MAD-S 1.6, learned from r²SCAN without spin), with D3(BJ) added. From 1 choice of reacting atoms it relaxed 101 poses with the bonds half made, tried to climb from 8 of them to saddles, and drove the bonds from 10 other starts, and found 10 paths, repeats included. 2 of the lowest paths were then tried in DFT. The record gives one that runs downhill from the gas if there is one, and otherwise the lowest, preferring those without side reactions. Each saddle has a negative curvature in DFT, and was followed down on both sides. A lower path, or another reaction altogether, may exist. Any barrier between the gas and the path's start wasn't searched for in DFT.", "zero_point_terms": "They are harmonic, from the vibrations of 13 atoms at and around the reacting bonds, with all the others held. Each is for r²SCAN+rVV10's own states, and needn't suit a method whose value is between others.", "warnings": "The optimiser's points go through the program's interface for dynamics, which can warn of a trajectory's energy whenever the search jumps to an unrelated structure. A real change of electronic state at a given structure shows against its single point, and is then listed as a doubt."}, "known_errors": ["This sort of step missed our check against measurements. Against the measured activation energy of acetylene's sticking on Si(001), with zero-point terms added and the lowest of our mechanisms, r²SCAN+rVV10 was 0.50 eV too low (311% of its size). On the same structures the error was 0.48 eV (302%) in HSE06-D3(BJ), 0.41 eV (255%) in rev-vdW-DF2, 0.01 eV (6%) in RPBE. An apparent activation energy of sticking is only a rough measure of the saddle's energy from the gas.", "In 94 random steps of this kind, a second search with two to four times the tries found a path more than 0.1 eV lower, or one with no barrier, in 6, where barriers averaged 1.0 eV. Six slower ones hadn't ended, and neither search can find a mechanism that wasn't among its routes.", "On our structures, mostly of non-metals, VASP's single points repeated 133 of r²SCAN+rVV10's barriers to 0.008 eV on average (1% of their mean size), and 159 reaction energies to 0.012 eV (1%). A finer k-mesh moved such values by under 0.01 eV on average (under 1%), and by 0.17 eV at most.", "Energies are electronic ones, extrapolated to no smearing, with no zero-point, thermal or entropy terms and no spin–orbit coupling. They hold for this slab and coverage, and the slab's size wasn't varied for this case."], "doubts": ["Some of these results are doubtful; see the notes after them."], "reacting_bonds": {"site_and_mechanism": "one C atom bonds to each site", "bonds_to_form": ["C145–Si11", "C146–Si15"]}, "outcome": "One saddle was found on the path.", "values": [{"quantity": "barrier", "definition": "The energy of the saddle less that of the path's start.", "eV": {"r²SCAN+rVV10": 0.19, "HSE06-D3(BJ)": 0.25, "rev-vdW-DF2": 0.14, "RPBE": 0.09}, "agreement": "The slab's 3 methods with dispersion span 0.11 eV, or 58% of r²SCAN+rVV10's value.", "zero_point_term_to_add_eV": {"r²SCAN+rVV10": -0.02}}, {"quantity": "saddle's energy from the gas", "definition": "The energy of the saddle less that of the reactants apart. It's negative where the saddle lies below the gas's level.", "eV": {"r²SCAN+rVV10": -0.66, "HSE06-D3(BJ)": -0.61, "rev-vdW-DF2": -0.58, "RPBE": -0.08}, "agreement": "The slab's 3 methods with dispersion agree on the sign, and span 0.08 eV, or 12% of r²SCAN+rVV10's value. RPBE, without dispersion, has the same sign as r²SCAN+rVV10.", "zero_point_term_to_add_eV": {"r²SCAN+rVV10": 0.05}}, {"quantity": "reverse barrier", "definition": "The energy of the saddle less that of the path's end.", "eV": {"r²SCAN+rVV10": 1.62, "HSE06-D3(BJ)": 1.62, "rev-vdW-DF2": 1.25, "RPBE": 1.23}, "agreement": "The slab's 3 methods with dispersion span 0.37 eV, or 23% of r²SCAN+rVV10's value.", "zero_point_term_to_add_eV": {"r²SCAN+rVV10": -0.06}}, {"quantity": "adsorption energy", "definition": "The energy of the path's start less that of the reactants apart. It's negative where the gas binds, before it reacts. Only places near the reacting sites were searched.", "eV": {"r²SCAN+rVV10": -0.85, "HSE06-D3(BJ)": -0.86, "rev-vdW-DF2": -0.72, "RPBE": -0.18}, "agreement": "The slab's 3 methods with dispersion agree on the sign, and span 0.14 eV, or 16% of r²SCAN+rVV10's value. RPBE, without dispersion, has the same sign as r²SCAN+rVV10.", "zero_point_term_to_add_eV": {"r²SCAN+rVV10": 0.07}}, {"quantity": "reaction energy", "definition": "The energy of the path's end less that of the reactants apart. It's negative where the step releases energy. The product is the minimum in which this path ends, relaxed again from a start with unpaired spins, and may not be the lowest.", "eV": {"r²SCAN+rVV10": -2.28, "HSE06-D3(BJ)": -2.23, "rev-vdW-DF2": -1.82, "RPBE": -1.32}, "agreement": "The slab's 3 methods with dispersion agree on the sign, and span 0.46 eV, or 20% of r²SCAN+rVV10's value. RPBE, without dispersion, has the same sign as r²SCAN+rVV10.", "zero_point_term_to_add_eV": {"r²SCAN+rVV10": 0.11}}], "rate_constants": {"about": "log₁₀ of rates in s⁻¹ over one saddle at one site, by harmonic transition-state theory. Each takes its method's energies, and r²SCAN+rVV10's quantum vibrations of the atoms that the zero-point terms cover, with those under 50 cm⁻¹ raised to that. The spread is that of the methods with dispersion. It isn't the whole error, since tunnelling, other paths, anharmonic motion and the other atoms' entropy are left out. None is given where a barrier is too low for the theory, or from a molecule that the method binds by under 3kT. They haven't been checked against measurements, and aren't rates of growth or etching.", "tables": [{"of": "From the gas over the saddle. It's for a free site and an ideal gas at 1 Torr, and holds while adsorbed molecules mostly desorb again. None is given where they would mostly fill the site.", "rates": [{"celsius": 600, "log10_per_second": {"r²SCAN+rVV10": null, "HSE06-D3(BJ)": null, "rev-vdW-DF2": 4.7, "RPBE": 1.8}}, {"celsius": 800, "log10_per_second": {"r²SCAN+rVV10": 4.6, "HSE06-D3(BJ)": 4.4, "rev-vdW-DF2": 4.2, "RPBE": 1.9}, "spread_in_decades": 0.4}, {"celsius": 1000, "log10_per_second": {"r²SCAN+rVV10": 4.3, "HSE06-D3(BJ)": 4.1, "rev-vdW-DF2": 3.9, "RPBE": 2.0}, "spread_in_decades": 0.4}]}, {"of": "From the path's start over the saddle. The molecule can desorb instead, so this doesn't rank gases by how readily they react.", "rates": [{"celsius": 400, "log10_per_second": {"r²SCAN+rVV10": 11.3, "HSE06-D3(BJ)": 10.8, "rev-vdW-DF2": 11.7, "RPBE": null}, "spread_in_decades": 0.9}, {"celsius": 600, "log10_per_second": {"r²SCAN+rVV10": 11.6, "HSE06-D3(BJ)": 11.3, "rev-vdW-DF2": 11.9, "RPBE": null}, "spread_in_decades": 0.6}, {"celsius": 800, "log10_per_second": {"r²SCAN+rVV10": 11.8, "HSE06-D3(BJ)": 11.5, "rev-vdW-DF2": 12.0, "RPBE": null}, "spread_in_decades": 0.5}, {"celsius": 1000, "log10_per_second": {"r²SCAN+rVV10": 11.9, "HSE06-D3(BJ)": 11.7, "rev-vdW-DF2": 12.1, "RPBE": null}, "spread_in_decades": 0.4}]}, {"of": "Backwards from the path's end over the saddle.", "rates": [{"celsius": 400, "log10_per_second": {"r²SCAN+rVV10": 1.9, "HSE06-D3(BJ)": 1.9, "rev-vdW-DF2": 4.7, "RPBE": 4.8}, "spread_in_decades": 2.8}, {"celsius": 600, "log10_per_second": {"r²SCAN+rVV10": 4.7, "HSE06-D3(BJ)": 4.7, "rev-vdW-DF2": 6.9, "RPBE": 6.9}, "spread_in_decades": 2.2}, {"celsius": 800, "log10_per_second": {"r²SCAN+rVV10": 6.5, "HSE06-D3(BJ)": 6.5, "rev-vdW-DF2": 8.2, "RPBE": 8.3}, "spread_in_decades": 1.7}, {"celsius": 1000, "log10_per_second": {"r²SCAN+rVV10": 7.7, "HSE06-D3(BJ)": 7.7, "rev-vdW-DF2": 9.1, "RPBE": 9.2}, "spread_in_decades": 1.4}]}]}, "notes": ["In the potential, 1 of the 10 paths that were found reached the product with no saddle.", "HSE06-D3(BJ)'s values are less sure, since the program warned of the surface before the step, the path's start, the saddle and the path's end (dispersion reference change)."], "states": {"about": "All of these are r²SCAN+rVV10's, unless a key names another method. An atom's number is its place in the cell, and a bonded neighbour is any atom within about 1.3 times the sum of the covalent radii, which at a saddle can be a mere contact. Energies count from the surface before the step, with any arriving gas far away. An imaginary wavenumber is from DFT's curvature along a direction that the optimiser's model gave, so its size is a lower limit. Stiff vibrations are the harmonic ones above 1300 cm⁻¹, of the atoms around the reacting bonds alone. Bader's charges are left out where their basins were doubtful, and on a slab with covalent bonds between like atoms, where their signs can mislead. Löwdin's are on another scale, and are too positive by the electrons that their orbitals miss, as their mean shows. Atoms' moments are Hirshfeld's. A slab's gap and edges are those of the whole thin slab at its k-points, surface states and underside included, so they aren't the material's own. Those points omit Γ, so they can overstate even the slab's gap, and serve only to compare states. Where a molecule has no bound empty level, its LUMO is a state of its box. The dipole is the whole cell's, and is positive where its positive end is on top.", "in_order": [{"state": "the surface before the step", "is": "a minimum", "bonded_neighbours_Å": {"Si11": "Si12 2.34, Si23 2.39, Si27 2.39", "Si15": "Si27 2.33, Si31 2.33, Si16 2.34"}, "loewdin_charges_e": {"Si11": -0.12, "Si15": 0.24, "mean of all atoms": 0.04}, "gap_eV": {"r²SCAN+rVV10": 0.58, "HSE06-D3(BJ)": 0.96}, "band_edges_from_the_vacuum_eV": {"r²SCAN+rVV10": {"highest_filled": -5.34, "lowest_empty": -4.76}, "HSE06-D3(BJ)": {"highest_filled": -5.51, "lowest_empty": -4.55}}, "dipole_e_Å": -0.33}, {"state": "the arriving gas", "is": "a molecule of C₂H₄", "stiff_vibrations_per_cm": [1384, 1472, 1683, 3119, 3139, 3196, 3226], "bonded_neighbours_Å": {"C145": "H147 1.08, H148 1.08, C146 1.32", "C146": "H150 1.08, H149 1.08, C145 1.32"}, "loewdin_charges_e": {"C145": -0.29, "C146": -0.29, "mean of all atoms": 0.04}, "homo_lumo_gap_eV": {"r²SCAN+rVV10": 6.24, "HSE06-D3(BJ)": 7.1}}, {"state": "the path's start", "is": "a minimum", "energy_eV": -0.85, "lengths_Å": {"C145–Si11": 3.58, "C146–Si15": 2.22}, "stiff_vibrations_per_cm": [1438, 1542, 3113, 3116, 3205, 3227], "bonded_neighbours_Å": {"Si11": "Si12 2.33, Si23 2.37, Si27 2.38", "Si15": "C146 2.22, C145 2.23, Si27 2.39, Si31 2.40, Si16 2.42", "C145": "H148 1.08, H147 1.09, C146 1.37, Si15 2.23", "C146": "H150 1.08, H149 1.09, C145 1.37, Si15 2.22"}, "loewdin_charges_e": {"Si11": -0.19, "Si15": 0.3, "C145": -0.26, "C146": -0.26, "mean of all atoms": 0.04}, "gap_eV": {"r²SCAN+rVV10": 0.61, "HSE06-D3(BJ)": 0.99}, "dipole_e_Å": 0.01, "other_bonds_since_the_reactants": "Si15–C145 formed"}, {"state": "the saddle", "is": "a saddle", "energy_eV": -0.66, "lengths_Å": {"C145–Si11": 3.32, "C146–Si15": 2.14}, "imaginary_wavenumber_per_cm": 91, "stiff_vibrations_per_cm": [1443, 1536, 3047, 3141, 3146, 3245], "bonded_neighbours_Å": {"Si11": "Si12 2.34, Si27 2.36, Si23 2.39", "Si15": "C146 2.14, Si27 2.34, Si31 2.37, Si16 2.43", "C145": "H148 1.08, H147 1.08, C146 1.38", "C146": "H150 1.09, H149 1.09, C145 1.38, Si15 2.14"}, "loewdin_charges_e": {"Si11": -0.15, "Si15": 0.3, "C145": -0.17, "C146": -0.39, "mean of all atoms": 0.04}, "gap_eV": {"r²SCAN+rVV10": 0.57, "HSE06-D3(BJ)": 0.94}, "dipole_e_Å": 0.07}, {"state": "the path's end", "is": "a minimum", "energy_eV": -2.28, "lengths_Å": {"C145–Si11": 1.95, "C146–Si15": 1.94}, "stiff_vibrations_per_cm": [1425, 1432, 2998, 3023, 3060, 3077], "bonded_neighbours_Å": {"Si11": "C145 1.95, Si27 2.33, Si12 2.39, Si23 2.41", "Si15": "C146 1.94, Si27 2.32, Si16 2.40, Si31 2.41", "C145": "H147 1.09, H148 1.09, C146 1.57, Si11 1.95", "C146": "H149 1.09, H150 1.10, C145 1.57, Si15 1.94"}, "loewdin_charges_e": {"Si11": 0.33, "Si15": 0.32, "C145": -0.51, "C146": -0.5, "mean of all atoms": 0.04}, "moments_muB": {"cell": 0.0, "Si16": -0.56, "Si12": 0.55}, "gap_eV": {"r²SCAN+rVV10": 0.51, "HSE06-D3(BJ)": 0.86}, "dipole_e_Å": 0.02}]}, "structures": {"about": "Positions in Å of the reacting groups and the atoms that hold them, with the vacuum along +z. The slab is periodic in its plane, so two bonded atoms may be printed a cell apart. The minima and saddles are r²SCAN+rVV10's.", "the path's start": "Si11 8.32 7.69 15.20; Si12 10.54 7.70 14.51; Si15 8.55 11.53 14.83; Si16 10.92 11.53 15.33; Si23 7.79 5.86 13.79; Si27 7.81 9.52 13.77; Si31 7.81 13.54 13.77; C145 7.59 10.85 16.73; C146 7.56 12.22 16.70; H147 8.44 10.31 17.14; H148 6.71 10.27 16.49; H149 8.37 12.82 17.10; H150 6.65 12.75 16.44", "the saddle": "Si11 8.33 7.77 15.15; Si12 10.58 7.72 14.51; Si15 8.52 11.50 14.83; Si16 10.90 11.51 15.31; Si23 7.77 5.87 13.82; Si27 7.81 9.57 13.71; Si31 7.81 13.52 13.80; C145 7.76 10.27 17.27; C146 7.56 11.52 16.74; H147 8.71 9.99 17.72; H148 6.98 9.52 17.27; H149 8.22 12.33 17.08; H150 6.55 11.82 16.49", "the path's end": "Si11 8.42 7.97 14.99; Si12 10.80 7.70 14.88; Si15 8.34 11.32 14.97; Si16 10.74 11.46 14.93; Si23 7.75 5.92 13.91; Si27 7.84 9.63 13.46; Si31 7.77 13.41 13.92; C145 7.93 8.88 16.63; C146 7.58 10.40 16.50; H147 8.78 8.76 17.30; H148 7.09 8.37 17.11; H149 7.82 10.91 17.44; H150 6.50 10.51 16.35"}, "notes_on_the_results": {"doubts": ["A further relaxation, which began with an unpaired electron on each lone dangling bond, lowered the path's end by 0.14 eV in r²SCAN+rVV10, and the values use that form. The way to it wasn't calculated, and any other state with two such bonds may be too high by about as much."]}, "run_times": ["relaxations with the learned potential PET-MAD and D3(BJ) (144 atoms): 34 s on 8 vCPUs (AMD EPYC).", "r²SCAN+rVV10 relaxation in our DFT code, with the learned potential PET-MAD choosing the steps, 5 runs (144 to 152 atoms): 44 to 277 s each on 16 vCPUs (AMD EPYC, Intel Xeon).", "r²SCAN+rVV10 single point in our DFT code, with a search for lower electronic states, 7 runs (144 to 150 atoms): 110 to 282 s each on 16 vCPUs (AMD EPYC).", "search for the step's paths with the learned potential PET-MAD and D3(BJ) (150 atoms): 2,941 s on 16 vCPUs (AMD EPYC).", "r²SCAN+rVV10 relaxation of a molecule in our DFT code, with the learned potential PET-MAD choosing the steps (6 atoms): 15 s on 8 vCPUs (AMD EPYC).", "r²SCAN+rVV10 single point of a molecule in our DFT code, with a search for lower electronic states (6 atoms): 28 s on 8 vCPUs (AMD EPYC).", "r²SCAN+rVV10 search for saddles and their ends in our DFT code, with the learned potential PET-MAD choosing the steps (150 atoms): 3,424 s on 16 vCPUs (AMD EPYC).", "rev-vdW-DF2 single point of a molecule in our DFT code, with a search for lower electronic states (6 atoms): 9 s on 8 vCPUs (AMD EPYC).", "RPBE single point of a molecule in our DFT code, with a search for lower electronic states (6 atoms): 5 s on 8 vCPUs (AMD EPYC).", "HSE06-D3(BJ) single point of a molecule in our DFT code, with a search for lower electronic states (6 atoms): 13 s on 8 vCPUs (AMD EPYC).", "rev-vdW-DF2 single point in our DFT code, with a search for lower electronic states (144 atoms): 54 s on 16 vCPUs (AMD EPYC).", "RPBE single point in our DFT code, with a search for lower electronic states (144 atoms): 43 s on 16 vCPUs (AMD EPYC).", "HSE06-D3(BJ) single point in our DFT code, with a search for lower electronic states (144 atoms): 22 s on one H200.", "rev-vdW-DF2 single points on 3 structures in our DFT code, with a search for lower electronic states (150 atoms): 494 s on 16 vCPUs (Intel Xeon).", "RPBE single points on 3 structures in our DFT code, with a search for lower electronic states (150 atoms): 477 s on 16 vCPUs (Intel Xeon).", "HSE06-D3(BJ) single points on 3 structures in our DFT code, with a search for lower electronic states (150 atoms): 2,829 s on 16 vCPUs (Intel Xeon).", "r²SCAN+rVV10 force constants by finite differences in our DFT code, 4 runs (144 to 150 atoms): 349 to 3,013 s each on 16 vCPUs (AMD EPYC).", "r²SCAN+rVV10 force constants by finite differences in our DFT code (6 atoms): 66 s on 8 vCPUs (AMD EPYC)."]}